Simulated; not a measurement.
{"formula": "Ti4MoIr5", "space_group": "P4/mmm", "property": "electric field gradients and quadrupole couplings", "method": {"name": "r²SCAN", "program": "our DFT code", "known_error": "In our tests on 74 crystals, 83 quadrupole couplings of various elements lay typically 10% from the measured ones, and within 25% four times in five, though small ones can be far off."}, "notes": ["The gradients are for atoms at rest. Vzz is the tensor's principal value of largest size. A coupling is the size of eQVzz/h, for the isotope's tabulated quadrupole moment Q (Stone, IAEA, INDC(NDS)-0833, 2021). A site's number counts its element's sites in the structure's order. The gradients are calculated with harder PAW data than usual, which can change the gradients at elements other than Ir by about a tenth.", "Spin–orbit coupling is left out, which can move the gradients at and beside Ir. In our tests it moved some heavy elements' by next to nothing, and Bi's in Bi₂Se₃ by over half."], "caution": "Some of these results are doubtful; see the notes after them.", "values": {"sites": {"Ti1": {"Vzz_1e21_V_per_m2": -0.53, "asymmetry": 0.0, "isotope": "49Ti", "quadrupole_coupling_size_MHz": 3.14, "highest_NQR_line_MHz": 0.672}, "Ti2": {"Vzz_1e21_V_per_m2": -0.54, "asymmetry": 0.0, "isotope": "49Ti", "quadrupole_coupling_size_MHz": 3.23, "highest_NQR_line_MHz": 0.692}, "Mo": {"Vzz_1e21_V_per_m2": 2.41, "asymmetry": 0.0, "isotope": "95Mo", "quadrupole_coupling_size_MHz": 1.28, "highest_NQR_line_MHz": 0.385}}}, "structure": {"cell": {"a": 2.877, "c": 17.921}, "sites": [["Ti", "2g", 0, 0, 0.2041], ["Ti", "2g", 0, 0, 0.4014], ["Mo", "1a", 0, 0, 0], ["Ir", "1d", 0.5, 0.5, 0.5], ["Ir", "2h", 0.5, 0.5, 0.1048], ["Ir", "2h", 0.5, 0.5, 0.3033]], "relaxed_in": "r²SCAN", "starting_structure": "a calculated one from the Alexandria database"}, "ground_state": {"method": "r²SCAN", "program": "our DFT code", "energy_above_hull_meV_per_atom": 93, "magnetic_order": "none"}, "notes_on_the_results": {"notes": ["At Ir2, a coarser mesh of k-points changes the gradient by 12%.", "By Löwdin's projections, Ir1's d orbitals hold 7.99 electrons, and dxy + dx²−y² − (dxz + dyz)/2 − dz² is −0.07, with z along the axis of Vzz; Ir2's d orbitals hold 7.93 electrons, and dxy + dx²−y² − (dxz + dyz)/2 − dz² is −0.04, with z along the axis of Vzz; Ir3's d orbitals hold 7.99 electrons, and dxy + dx²−y² − (dxz + dyz)/2 − dz² is −0.07, with z along the axis of Vzz. These counts move charge from anions to cations, so they compare only between sites with like neighbours, and to about 0.03 electron. A positive imbalance makes Vzz more positive, but uneven p orbitals, which aren't counted, often outweigh it.", "The gradient at Ir1, Ir2 and Ir3 is less sure than the known error says. In our repeats of gradients over 0.3 × 10²¹ V/m² that passed our other checks, our DFT code's and VASP's sizes differed by over a quarter at 17 of 48 sites of Ni and 12 of 44 of Ir, against 4% of all others.", "At Ti1, Ti2 and Mo, a coarser mesh of k-points may change the gradient by up to a quarter, or by 0.04 × 10²¹ V/m² where it is small."]}, "run_times": {"this_property": ["Our DFT code, r²SCAN single point with electric field gradients (10 atoms, 2,646 k-points, 800 eV cutoff): 51 s on 16 vCPUs (AMD EPYC).", "Our DFT code, r²SCAN single point with electric field gradients (10 atoms, 1,296 k-points, 800 eV cutoff): 3.7 min on 4 vCPUs (Intel Xeon).", "Our DFT code, r²SCAN single point (10 atoms, 576 k-points): 32 s on 4 vCPUs (Intel Xeon).", "Together these used 31 vCPU-minutes."]}}